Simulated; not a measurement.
{"formula": "Ag5MnCl12", "space_group": "C2/m", "property": "electric field gradients and quadrupole couplings", "method": {"name": "r²SCAN+rVV10", "program": "dft", "known_error": "In our tests on 74 crystals, none a known magnet or with a U, 83 quadrupole couplings lay typically 10% from the measured ones, but small ones can be far off, and in four salts with nearly degenerate d orbitals Fe's Mössbauer splittings were mostly 1.6 to 3 times too large."}, "notes": ["The gradients are for atoms at rest. Vzz is the tensor's principal value of largest size. A coupling is the size of eQVzz/h, for the isotope's tabulated quadrupole moment Q (Stone, IAEA, INDC(NDS)-0833, 2021). A site's number counts its element's sites in the structure's order.", "The gradients are those of the magnetic state, whose order, uneven filling of the orbitals or slight distortion can give a site a gradient or an asymmetry that the structure's symmetry forbids. Where it makes a site's atoms differ, the largest is given. An NQR line leaves out the hyperfine field of that order, which would split it.", "The remaining notes are on the crystal's structure and ground state.", "Without a U, r²SCAN+rVV10 can turn an insulating oxide or halide with moments into a metal.", "r²SCAN+rVV10 can give a metal moments that are too large, or that the real one lacks, and can choose the wrong order."], "caution": "Some of these results are doubtful; see the notes after them.", "structure": {"cell": {"a": 6.422, "b": 11.583, "c": 11.5, "beta": 103.56}, "sites": [["Ag", "2a", 0, 0, 0], ["Ag", "4g", 0, 0.3319, 0], ["Ag", "4h", 0, 0.1707, 0.5], ["Mn", "2d", 0, 0.5, 0.5], ["Cl", "4i", 0.261, 0, 0.6192], ["Cl", "4i", 0.3593, 0, 0.1238], ["Cl", "8j", 0.1412, 0.1671, 0.8694], ["Cl", "8j", 0.1931, 0.3601, 0.6198]], "relaxed_in": "r²SCAN+rVV10", "starting_structure": "a calculated one from the Alexandria database"}, "values": {"sites": {"Ag1": {"Vzz_1e21_V_per_m2": 7.93, "asymmetry": 0.01}, "Ag2": {"Vzz_1e21_V_per_m2": 10.6, "asymmetry": 0.02}, "Ag3": {"Vzz_1e21_V_per_m2": 2.74, "asymmetry": 0.22}, "Mn": {"Vzz_1e21_V_per_m2": -0.38, "asymmetry": 0.33, "isotope": "55Mn", "quadrupole_coupling_size_MHz": 3.04, "highest_NQR_line_MHz": 0.895}, "Cl1": {"Vzz_1e21_V_per_m2": 15.9, "asymmetry": 0.08, "Vzz_axis": "towards a neighbouring Mn", "isotope": "35Cl", "quadrupole_coupling_size_MHz": 31.4, "highest_NQR_line_MHz": 15.7}, "Cl2": {"Vzz_1e21_V_per_m2": 9.84, "asymmetry": 0.25, "Vzz_axis": "towards a neighbouring Ag", "isotope": "35Cl", "quadrupole_coupling_size_MHz": 19.4, "highest_NQR_line_MHz": 9.82}, "Cl3": {"Vzz_1e21_V_per_m2": 9.74, "asymmetry": 0.02, "Vzz_axis": "towards a neighbouring Ag", "isotope": "35Cl", "quadrupole_coupling_size_MHz": 19.2, "highest_NQR_line_MHz": 9.62}, "Cl4": {"Vzz_1e21_V_per_m2": 15.9, "asymmetry": 0.04, "Vzz_axis": "towards a neighbouring Mn", "isotope": "35Cl", "quadrupole_coupling_size_MHz": 31.4, "highest_NQR_line_MHz": 15.7}}}, "ground_state": {"method": "r²SCAN+rVV10", "program": "dft", "energy_above_hull_meV_per_atom": 40, "magnetic_order": "ferrimagnetic"}, "notes_on_the_results": {"notes": ["By Löwdin's projections, Cl1's p orbital along the axis of Vzz holds 1.63 electrons, and the two across it 1.89 each on average; Cl2's p orbital along the axis of Vzz holds 1.71 electrons, and the two across it 1.87 each on average; Cl4's p orbital along the axis of Vzz holds 1.63 electrons, and the two across it 1.89 each on average. These counts move charge from anions to cations, so they compare only between sites with like neighbours, and to about 0.03 electron. In our tests such counts followed large changes of a gradient, but not always those of about 10%.", "At Ag1, Ag2, Ag3 and Mn, a coarser mesh of k-points may change the gradient by up to a quarter, or by 0.04 × 10²¹ V/m² where it is small."]}, "run_times": {"this_property": ["r²SCAN+rVV10 single point with electric field gradients, 2 runs (18 atoms, spin-polarised): 96 s (245 k-points) and 2.5 min (480 k-points) on 16 vCPUs (Intel Xeon).", "r²SCAN+rVV10 single point (18 atoms, 320 k-points, spin-polarised): 2.6 min on 16 vCPUs (Intel Xeon).", "Together these used 1.8 vCPU-hours."]}}